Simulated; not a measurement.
{"formula": "MnF4", "space_group": "P2_1/c", "property": "infrared spectrum", "method": {"name": "r²SCAN+U+rVV10 (U = 1.7 eV on Mn), from the harmonic vibrations at Γ and the Born charges, with those charges from Berry phases, and with the electronic permittivity in HSE06", "program": "dft", "known_error": "In our tests of r²SCAN on 200 measured infrared and Raman lines of 41 crystals, half of the frequencies were within 1.6% and nine in ten within 7%, soft ones worst, but no intensity was compared with a measurement; none of those tests was on a magnet."}, "notes": ["In our tests HSE06's electronic permittivity was 5% below the measured one in MnO, and 7 to 25% below PBEsol+U's in four oxides.", "By symmetry, the optical modes are 15Ag + 15Bg, seen in Raman spectra alone; and 14Au + 13Bu, seen in infrared spectra alone.", "Only a few kinds of bond are examined in naming a mode's motion, so it may also stretch others.", "The lines are at their harmonic, transverse frequencies. Stability away from Γ wasn't calculated. Intensities are areas, averaged over directions and for a mole of the formula as it's written. A relative one has the largest as 100, and is null where symmetry forbids the line. Brackets give the direction of the field that is absorbed. Only the main shares of the kinetic energy are given.", "The remaining notes are on the crystal's structure and ground state.", "In our tests on five chlorides and bromides, the gap in r²SCAN with a U was up to 1.5 eV too narrow. We have tested no fluoride, whose gap may be several eV too narrow.", "r²SCAN+U+rVV10 can choose the wrong magnetic order, or give one to a crystal that really has none."], "caution": "Some of these results are doubtful; see the notes after them.", "structure": {"cell": {"a": 5.308, "b": 4.704, "c": 9.39, "beta": 93.54}, "sites": [["Mn", "4e", 0.1422, 0.0254, 0.3706], ["F", "4e", 0.0613, 0.207, 0.2003], ["F", "4e", 0.163, 0.6566, 0.0463], ["F", "4e", 0.2988, 0.1838, 0.9391], ["F", "4e", 0.402, 0.6344, 0.8087]], "relaxed_in": "r²SCAN+U+rVV10 (U = 1.7 eV on Mn)", "starting_structure": "a guess, made by putting other elements into another crystal's structure, and relaxing or resizing it with learned potentials"}, "values": {"infrared_active_lines": 27, "strongest_line_cm-1": 525, "its_intensity_km_per_mol": 247, "total_intensity_km_per_mol": 1618, "highest_polar_longitudinal_frequency_cm-1": 802, "lines": [{"frequency_cm-1": 63, "symmetry": "Ag", "relative_intensity": null, "raman_active": true, "kinetic_energy": "F 72%, Mn 28%"}, {"frequency_cm-1": 74, "symmetry": "Bg", "relative_intensity": null, "raman_active": true, "kinetic_energy": "F 72%, Mn 28%"}, {"frequency_cm-1": 85, "symmetry": "Ag", "relative_intensity": null, "raman_active": true, "kinetic_energy": "F 94%"}, {"frequency_cm-1": 88, "symmetry": "Au (∥ b)", "relative_intensity": 0, "raman_active": false, "kinetic_energy": "F 66%, Mn 34%"}, {"frequency_cm-1": 111, "symmetry": "Bg", "relative_intensity": null, "raman_active": true, "kinetic_energy": "F 87%"}, {"frequency_cm-1": 126, "symmetry": "Bu (⊥ b)", "relative_intensity": 0, "raman_active": false, "kinetic_energy": "F 83%, Mn 17%"}, {"frequency_cm-1": 132, "symmetry": "Au (∥ b)", "relative_intensity": 0, "raman_active": false, "kinetic_energy": "F 95%"}, {"frequency_cm-1": 150, "symmetry": "Bu (⊥ b)", "relative_intensity": 3, "raman_active": false, "kinetic_energy": "F 91%"}, {"frequency_cm-1": 150, "symmetry": "Au (∥ b)", "relative_intensity": 0, "raman_active": false, "kinetic_energy": "F 80%, Mn 20%"}, {"frequency_cm-1": 165, "symmetry": "Ag", "relative_intensity": null, "raman_active": true, "kinetic_energy": "F 84%, Mn 16%"}, {"frequency_cm-1": 181, "symmetry": "Au (∥ b)", "relative_intensity": 0, "raman_active": false, "kinetic_energy": "F 95%"}, {"frequency_cm-1": 189, "symmetry": "Ag", "relative_intensity": null, "raman_active": true, "kinetic_energy": "F 85%, Mn 15%"}, {"frequency_cm-1": 189, "symmetry": "Bg", "relative_intensity": null, "raman_active": true, "kinetic_energy": "F 89%"}, {"frequency_cm-1": 191, "symmetry": "Bg", "relative_intensity": null, "raman_active": true, "kinetic_energy": "F 84%, Mn 16%"}, {"frequency_cm-1": 196, "symmetry": "Bu (⊥ b)", "relative_intensity": 5, "raman_active": false, "kinetic_energy": "F 96%"}, {"frequency_cm-1": 202, "symmetry": "Ag", "relative_intensity": null, "raman_active": true, "kinetic_energy": "F 79%, Mn 21%"}, {"frequency_cm-1": 232, "symmetry": "Au (∥ b)", "relative_intensity": 0, "raman_active": false, "kinetic_energy": "F 77%, Mn 23%"}, {"frequency_cm-1": 236, "symmetry": "Bg", "relative_intensity": null, "raman_active": true, "kinetic_energy": "F 91%"}, {"frequency_cm-1": 241, "symmetry": "Bu (⊥ b)", "relative_intensity": 0, "raman_active": false, "kinetic_energy": "F 76%, Mn 24%"}, {"frequency_cm-1": 247, "symmetry": "Bg", "relative_intensity": null, "raman_active": true, "kinetic_energy": "F 65%, Mn 35%"}, {"frequency_cm-1": 259, "symmetry": "Ag", "relative_intensity": null, "raman_active": true, "kinetic_energy": "F 91%"}, {"frequency_cm-1": 272, "symmetry": "Au (∥ b)", "relative_intensity": 6, "raman_active": false, "kinetic_energy": "F 84%, Mn 16%"}, {"frequency_cm-1": 273, "symmetry": "Ag", "relative_intensity": null, "raman_active": true, "kinetic_energy": "F 70%, Mn 30%"}, {"frequency_cm-1": 277, "symmetry": "Bg", "relative_intensity": null, "raman_active": true, "kinetic_energy": "F 59%, Mn 41%"}, {"frequency_cm-1": 289, "symmetry": "Bu (⊥ b)", "relative_intensity": 5, "raman_active": false, "kinetic_energy": "F 94%"}, {"frequency_cm-1": 293, "symmetry": "Au (∥ b)", "relative_intensity": 3, "raman_active": false, "kinetic_energy": "F 94%"}, {"frequency_cm-1": 303, "symmetry": "Bg", "relative_intensity": null, "raman_active": true, "kinetic_energy": "F 82%, Mn 18%"}, {"frequency_cm-1": 303, "symmetry": "Bu (⊥ b)", "relative_intensity": 4, "raman_active": false, "kinetic_energy": "F 92%"}, {"frequency_cm-1": 305, "symmetry": "Au (∥ b)", "relative_intensity": 7, "raman_active": false, "kinetic_energy": "F 89%"}, {"frequency_cm-1": 308, "symmetry": "Ag", "relative_intensity": null, "raman_active": true, "kinetic_energy": "F 92%"}, {"frequency_cm-1": 320, "symmetry": "Bg", "relative_intensity": null, "raman_active": true, "kinetic_energy": "F 97%"}, {"frequency_cm-1": 325, "symmetry": "Bu (⊥ b)", "relative_intensity": 26, "raman_active": false, "kinetic_energy": "F 77%, Mn 23%"}, {"frequency_cm-1": 326, "symmetry": "Ag", "relative_intensity": null, "raman_active": true, "kinetic_energy": "F 68%, Mn 32%"}, {"frequency_cm-1": 366, "symmetry": "Au (∥ b)", "relative_intensity": 19, "raman_active": false, "kinetic_energy": "F 76%, Mn 24%"}, {"frequency_cm-1": 369, "symmetry": "Ag", "relative_intensity": null, "raman_active": true, "kinetic_energy": "F 68%, Mn 32%"}, {"frequency_cm-1": 372, "symmetry": "Bu (⊥ b)", "relative_intensity": 7, "raman_active": false, "kinetic_energy": "F 93%"}, {"frequency_cm-1": 382, "symmetry": "Bg", "relative_intensity": null, "raman_active": true, "kinetic_energy": "F 85%, Mn 15%", "motion": "stretches Mn–F"}, {"frequency_cm-1": 416, "symmetry": "Ag", "relative_intensity": null, "raman_active": true, "kinetic_energy": "F 82%, Mn 18%", "motion": "stretches Mn–F"}, {"frequency_cm-1": 423, "symmetry": "Bg", "relative_intensity": null, "raman_active": true, "kinetic_energy": "F 86%", "motion": "stretches Mn–F"}, {"frequency_cm-1": 424, "symmetry": "Bu (⊥ b)", "relative_intensity": 97, "raman_active": false, "kinetic_energy": "F 82%, Mn 18%", "motion": "stretches Mn–F"}, {"frequency_cm-1": 458, "symmetry": "Au (∥ b)", "relative_intensity": 2, "raman_active": false, "kinetic_energy": "F 86%", "motion": "stretches Mn–F"}, {"frequency_cm-1": 514, "symmetry": "Au (∥ b)", "relative_intensity": 28, "raman_active": false, "kinetic_energy": "F 98%", "motion": "stretches Mn–F"}, {"frequency_cm-1": 514, "symmetry": "Ag", "relative_intensity": null, "raman_active": true, "kinetic_energy": "F 97%", "motion": "stretches Mn–F"}, {"frequency_cm-1": 525, "symmetry": "Bu (⊥ b)", "relative_intensity": 100, "raman_active": false, "kinetic_energy": "F 68%, Mn 32%", "motion": "stretches Mn–F"}, {"frequency_cm-1": 559, "symmetry": "Bg", "relative_intensity": null, "raman_active": true, "kinetic_energy": "F 87%", "motion": "stretches Mn–F"}, {"frequency_cm-1": 559, "symmetry": "Ag", "relative_intensity": null, "raman_active": true, "kinetic_energy": "F 76%, Mn 24%", "motion": "stretches Mn–F"}, {"frequency_cm-1": 583, "symmetry": "Au (∥ b)", "relative_intensity": 76, "raman_active": false, "kinetic_energy": "F 60%, Mn 40%", "motion": "stretches Mn–F"}, {"frequency_cm-1": 590, "symmetry": "Bu (⊥ b)", "relative_intensity": 98, "raman_active": false, "kinetic_energy": "F 87%", "motion": "stretches Mn–F"}, {"frequency_cm-1": 626, "symmetry": "Bg", "relative_intensity": null, "raman_active": true, "kinetic_energy": "F 75%, Mn 25%", "motion": "stretches Mn–F"}, {"frequency_cm-1": 732, "symmetry": "Bu (⊥ b)", "relative_intensity": 70, "raman_active": false, "kinetic_energy": "F 78%, Mn 22%", "motion": "stretches Mn–F"}, {"frequency_cm-1": 741, "symmetry": "Bg", "relative_intensity": null, "raman_active": true, "kinetic_energy": "F 75%, Mn 25%", "motion": "stretches Mn–F"}, {"frequency_cm-1": 742, "symmetry": "Ag", "relative_intensity": null, "raman_active": true, "kinetic_energy": "F 71%, Mn 29%", "motion": "stretches Mn–F"}, {"frequency_cm-1": 747, "symmetry": "Au (∥ b)", "relative_intensity": 11, "raman_active": false, "kinetic_energy": "F 75%, Mn 25%", "motion": "stretches Mn–F"}, {"frequency_cm-1": 749, "symmetry": "Bu (⊥ b)", "relative_intensity": 38, "raman_active": false, "kinetic_energy": "F 68%, Mn 32%", "motion": "stretches Mn–F"}, {"frequency_cm-1": 758, "symmetry": "Au (∥ b)", "relative_intensity": 50, "raman_active": false, "kinetic_energy": "F 68%, Mn 32%", "motion": "stretches Mn–F"}, {"frequency_cm-1": 761, "symmetry": "Ag", "relative_intensity": null, "raman_active": true, "kinetic_energy": "F 73%, Mn 27%", "motion": "stretches Mn–F"}, {"frequency_cm-1": 766, "symmetry": "Bg", "relative_intensity": null, "raman_active": true, "kinetic_energy": "F 67%, Mn 33%", "motion": "stretches Mn–F"}]}, "ground_state": {"method": "r²SCAN+U+rVV10", "program": "dft", "energy_above_hull_meV_per_atom": 17, "magnetic_order": "antiferromagnetic"}, "notes_on_the_results": {"notes": ["The second strongest line, at 590 cm⁻¹, is 98% as strong as the strongest, so a small error could make them change places.", "The Born charges, as means over directions and each element's atoms, are 3.70 for Mn and −0.92 for F. A line's dipole needn't follow from the mean Born charges, since their principal values run from 2.99 to 4.36 for Mn and from −2.71 to −0.36 for F.", "The remaining notes are on the crystal's structure and ground state.", "The crystal's relaxation moved far from the starting structure.", "The crystal lies 17 meV per atom above another structure of this formula, one from the Materials Project in space group I4_1/a."]}, "run_times": {"this_property": ["r²SCAN+U+rVV10 finite-difference Γ-point phonons with their ground state (40 atoms, 36 k-points, spin-polarised): 8.6 min on 16 vCPUs (AMD EPYC).", "r²SCAN+U+rVV10 single point with Berry-phase polarisation, 31 runs (40 atoms, 54 k-points, spin-polarised): 16 s to 1.7 min each on 16 vCPUs, summing to 23 min.", "HSE06 single point (40 atoms, 12 k-points, spin-polarised): 68 s on 16 vCPUs (Intel Xeon).", "HSE06 DFPT permittivity and Born charges with their ground state (40 atoms, 12 k-points, further k-points of its own for the field's response, spin-polarised): 9.1 min on 32 vCPUs (Intel Xeon).", "Together these used 14 vCPU-hours."]}}